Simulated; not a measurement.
{"formula": "Ba2InO3F", "space_group": "P4/nmm", "property": "surface energy and band edges", "of": {"face": "(1 0 0)", "termination": "Ba2InO3F, with Ba2InO3F at 2.09 Å beneath it as cut"}, "method": {"name": "r²SCAN on a slab, with HSE06 for the band edges that are marked so", "program": "dft", "known_error": "In our tests on ten faces, ionisation energies were on average 0.4 eV off in HSE06 and 0.8 in r²SCAN, and up to 1.1 and 1.7 too low (MgO), and seven faces' affinities 0.3 and 0.4 eV off on average, and up to 0.9 and 1.2; the surface energy is untested."}, "notes": ["The band edges are the crystal's own, and leave out the face's states in the gap.", "The cut breaks 13.8 Ba–O (2.68 to 3.02 Å), 6.9 Ba–F (3.02 Å) and 3.4 In–O (2.12 Å) bonds per nm², for the two new faces together.", "The slab is bare and stoichiometric. A learned potential (PET-OMat) chose its cut and starting positions, from which r²SCAN relaxed it, with its middle held. A reconstruction may have been missed.", "The remaining notes are on the crystal's structure and ground state.", "The gap in r²SCAN is typically 20 to 30% too narrow, by our tests."], "structure": {"origin_choice": 2, "cell": {"a": 4.178, "c": 13.923}, "sites": [["Ba", "2c", 0.25, 0.25, 0.1021], ["Ba", "2c", 0.25, 0.25, 0.3801], ["In", "2c", 0.25, 0.25, 0.7663], ["O", "2c", 0.25, 0.25, 0.9179], ["O", "4f", 0.75, 0.25, 0.2591], ["F", "2c", 0.25, 0.25, 0.5743]], "relaxed_in": "r²SCAN", "starting_structure": "a calculated one from the Materials Project", "slab": {"atoms": 70, "thickness_A": 20.9, "surface_cell": {"a": 4.18, "b": 13.92, "gamma": 90.0}}}, "values": {"surface_energy_J_per_m2": 0.79, "ionisation_energy_eV": 3.85, "electron_affinity_eV": 1.02, "ionisation_energy_hse06_eV": 4.35, "electron_affinity_hse06_eV": 0.72, "gap_at_face_eV": 1.73, "empty_surface_states_below_conduction_bottom_eV": 1.09, "tensile_surface_stress_averaged_over_directions_N_per_m": 0.8, "outer_atoms_move_out_from_slab_middle_A": {"Ba": {"least": -0.23, "greatest": -0.07}, "In": -0.04, "O": {"least": -0.37, "greatest": 0.11}, "F": -0.56}}, "ground_state": {"method": "r²SCAN", "program": "dft", "energy_above_hull_meV_per_atom": 0, "magnetic_order": "none"}, "run_times": {"this_property": ["The learned potential PET-OMat, first guess at the structure, which DFT may not use (14 atoms): 10 s on 4 vCPUs (AMD EPYC).", "The learned potential PET-OMat, screening and relaxations of candidate slabs, 3 runs (at most 128 atoms): from 34 s (1 face) to 2.8 min (12 faces) on 16 vCPUs, summing to 5.2 min.", "r²SCAN relaxation in a fixed cell (14 atoms, 16 k-points, cell with vacuum, 4 steps): 14 s on 4 vCPUs (AMD EPYC).", "r²SCAN relaxation in a fixed cell, 5 runs (cell with vacuum): from 13 s (28 atoms, 16 k-points, 4 steps) to 47 s (70 atoms, 4 k-points, 7 steps) on 16 vCPUs (AMD EPYC), summing to 2.6 min.", "r²SCAN single point, 8 runs: from 8 s (14 atoms, 25 k-points, cell with vacuum) to 39 s (42 atoms, 3 k-points, cell with vacuum) on 4 vCPUs (AMD EPYC), summing to 2.2 min.", "r²SCAN single point, 4 runs (10 k-points, cell with vacuum): from 17 s (42 atoms) to 39 s (70 atoms) on 16 vCPUs (AMD EPYC), summing to 1.8 min.", "r²SCAN single point with band energies, 3 runs (cell with vacuum): from 15 s (28 atoms, 25 k-points, bands at 23 k-points) to 88 s (70 atoms, 10 k-points, bands at 21 k-points) on 16 vCPUs (AMD EPYC), summing to 3.0 min.", "r²SCAN single point with band energies (14 atoms, 36 k-points, bands at 1 k-point): 9 s on 4 vCPUs (AMD EPYC).", "HSE06 single point with band energies (14 atoms, 36 k-points, bands at 1 k-point): 13 s on 16 vCPUs (AMD EPYC).", "HSE06 single point, 3 runs (cell with vacuum): from 9 s (14 atoms, 9 k-points) to 40 s (42 atoms, 3 k-points) on 16 vCPUs (AMD EPYC), summing to 84 s.", "Together these used 4.0 vCPU-hours.", "These runs were for 3 cuts of its faces together."]}}